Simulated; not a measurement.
{"film": "amorphous In–Ga oxide (In:Ga = 2:1)", "defect": "an oxygen vacancy", "method": "Plane-wave PAW DFT in VASP 6.6.1, with the potentials In_d, Ga_d_GW, Zn, O and H, at 450 eV, in a periodic amorphous cell of about 72 metal atoms, made self-consistent at the one k-point (¼, ¼, ¼). Each run begins with a rough one in PBEsol, which in a charged cell gives a BRMIX warning, as it starts from neutral atoms. Every run is a single point at a structure that r²SCAN relaxed in our DFT code, in a cell that a learned potential had quenched. A defect's structure is a minimum from a search about one site. It needn't be the lowest there, nor its charge the stable one. The cell has one defect for about 100 O, and a uniform background cancels any charge. Its O are matched to the perfect film's by the least movement, which also names any vacant site, and a distance from the defect is from the nearest of that site and its H. r²SCAN and LAK are meta-GGAs, and HSE06 is a screened hybrid. A hyperfine coupling, as ESR or ENDOR sees it, is between the cell's one unpaired electron and a nucleus, with the atoms at rest, scalar relativity and no spin–orbit coupling. It has an isotropic (Fermi contact) part and a dipolar one, and its principal values include both. The core's polarisation is included for O, and left out for the metals. The nuclear g-factors are 5.586 for ¹H, −0.758 for ¹⁷O, 1.231 for ¹¹⁵In, 1.344 for ⁶⁹Ga and 0.350 for ⁶⁷Zn, from PySCF's table. An atom's spin is that within its own sphere, so the atoms' spins add up to less than one, and H's small sphere holds only about 37% of a neutral H atom's. The spread is the share of the atoms over which the spin lies, by the participation ratio of their spins' sizes. The pattern's standard deviation is that in field of all the ESR lines together, resolved splittings included, from the couplings of all the cell's In, Ga and H, taken as those isotopes, over all directions, at a g of 2 and in a much greater field. It isn't one line's width, and where one nucleus gives most of it, ESR may see separate lines. In, Ga and Zn count as bonded to O within 2.65, 2.35 and 2.5 Å, and to H within 2.45, 2.2 and 2.25, and H to O within 1.3.", "film's_making": "The film is modelled by 8 cubic, periodic and stoichiometric cells of 180 atoms, with no surface and no hydrogen of their own. A learned potential cooled each from a melt, at 10 K/ps from 1,900 to 700 K, at no pressure. r²SCAN relaxed the cells to zero pressure, though a cube keeps a shear stress of about 1 GPa, and aged them: it put a vacancy (neutral, and +2) or a proton at each O, or a hydride beside each metal atom, relaxed, undid that and relaxed again, and kept any form that was over 0.04 eV lower with no O–O or metal–metal bond. A wider search can still find lower ones. A sputtered or ALD film isn't made so, and its structure may differ.", "known_errors": "Such a form is almost never the stable one, and many sites have none. Of about 2,100, 99% lay over the mean of the two neighbouring charges in HSE06, and a neutral H atom by 1.7 to 3.2 eV. In eight small radicals in r²SCAN, each element's largest principal values were on average within 3% of those of PySCF with all electrons. In another, whose spin lies in a p orbital of O, r²SCAN's isotropic part there was 50% too large, and HSE06's 4%. At a Zn with spin in its d shell, the core's term that is left out can exceed the isotropic coupling. In six defects' cells in r²SCAN, four k-points moved the largest isotropic coupling by at most 3%, though in three the gap closed, so a larger cell, which wasn't tried, might not hold the electron so. LAK's and HSE06's values are at r²SCAN's structure, and would differ at their own. No second code has repeated a film.", "lab_check": "Against the largest principal values at ten nuclei, of interstitial Zn in ZnSe, H in CaF₂, muonium in MgO and the radicals ZnH, GaO and InO, HSE06's median miss was 5%, with eight within 30%, which passes our bars of 15% and three quarters. r²SCAN's was 5%, and LAK's 6%. But the only Ga and In among them, in GaO and InO, were 46 and 68% too small in HSE06, 30 and 44% in r²SCAN, and 10 and 12% in LAK. We found no measured coupling of a vacancy, or in a film.", "series": "Hyperfine couplings: oxygen vacancies in amorphous In–Ga oxide (In:Ga = 2:1)", "cell": {"name": "cell 3, site 81, from a later search", "atoms_with_no_defect": "In48 Ga24 O108", "side_Å": 13.19, "film's_density_g/cm³": 6.44}, "charge": "+1", "metals_about_the_vacant_site_in_the_perfect_film": "In2Ga2", "atoms_within_4_Å_of_the_defect_or_described_below,_by_their_numbers_in_this_cell,_xyz_in_Å": "the vacant site: 0.00 0.00 0.00; Ga 58: -1.81 -0.04 0.06; In 19: 0.57 -2.04 -1.37; Ga 54: 1.03 0.13 2.40; O 86: -1.98 0.25 -1.78; O 119: 2.27 -0.66 -1.43; O 131: 1.21 -2.44 0.53; In 7: 2.29 1.36 -0.81; O 151: -0.27 -1.12 2.63; O 87: 2.55 0.06 1.33; O 88: 0.63 1.89 -2.13; O 178: -2.39 1.24 1.34; O 102: 0.63 1.91 2.25; O 95: -3.00 -1.42 0.38; O 72: 0.18 -0.82 -3.25; Ga 64: -0.67 1.05 -3.21; Ga 67: 0.35 -2.86 2.10; Ga 69: -1.21 2.35 2.39; In 3: 3.30 -1.73 0.35; O 137: -1.13 -2.96 -2.12; O 129: -1.01 3.68 1.11; In 6: -5.09 -1.38 0.14; Ga 61: -4.14 1.57 1.74", "about_this_form": ["In r²SCAN this form's highest filled level lies over the conduction edge or within 0.6 eV of it, so in a larger cell the band may take its electrons."], "electrons": "one more than O²⁻, OH⁻, H⁻ and H₂ need", "spin's_spread": {"r²SCAN": 0.029, "LAK": 0.03, "HSE06": 0.025}, "atom_with_the_most_spin_in_its_sphere": {"r²SCAN": "Ga 58", "LAK": "Ga 58", "HSE06": "Ga 58"}, "nuclei,_which_are_any_H_and_the_atoms_with_the_most_spin_or_contact_density": [{"nucleus": "⁶⁹Ga of atom 58", "neighbours": "O at 1.84, 1.88 and 1.89 Å; nearest metal Ga at 3.13 Å", "from_the_defect_Å": 1.81, "in_the_perfect_film": "O at 1.84, 1.86, 1.87 and 1.87 Å; nearest metal Ga at 3.11 Å", "moved_from_there_Å": 0.18, "spin_in_s,_p_and_d": {"r²SCAN": "0.131 0.111 0.005", "LAK": "0.135 0.109 0.003", "HSE06": "0.135 0.111 0.008"}, "isotropic_coupling_MHz": {"r²SCAN": 2562, "LAK": 2661, "HSE06": 2607}, "principal_values_MHz": {"r²SCAN": [2492, 2493, 2699], "LAK": [2587, 2588, 2809], "HSE06": [2536, 2537, 2749]}}, {"nucleus": "¹⁷O of atom 86", "neighbours_(and_how_many_O_each_metal_has)": "Ga at 1.87 Å (4 O), Ga at 1.88 Å (3 O), Ga at 2.10 Å (6 O)", "from_the_defect_Å": 2.67, "in_the_perfect_film": "Ga at 1.84 Å (4 O), Ga at 1.85 Å (4 O), Ga at 2.13 Å (6 O)", "moved_from_there_Å": 0.13, "spin_in_s,_p_and_d": {"r²SCAN": "0.009 0.059 0.000", "LAK": "0.009 0.064 0.000", "HSE06": "0.010 0.057 0.000"}, "isotropic_coupling_MHz": {"r²SCAN": -84, "LAK": -87, "HSE06": -85}, "principal_values_MHz": {"r²SCAN": [-72, -72, -108], "LAK": [-75, -75, -110], "HSE06": [-73, -74, -109]}}, {"nucleus": "¹⁷O of atom 95", "neighbours_(and_how_many_O_each_metal_has)": "Ga at 1.84 Å (3 O), In at 2.10 Å (6 O), In at 2.11 Å (5 O)", "from_the_defect_Å": 3.34, "in_the_perfect_film": "Ga at 1.86 Å (4 O), In at 2.11 Å (6 O), In at 2.15 Å (5 O)", "moved_from_there_Å": 0.09, "spin_in_s,_p_and_d": {"r²SCAN": "0.005 0.027 0.000", "LAK": "0.005 0.031 0.000", "HSE06": "0.006 0.025 0.000"}, "isotropic_coupling_MHz": {"r²SCAN": -46.4, "LAK": -47.4, "HSE06": -48.8}, "principal_values_MHz": {"r²SCAN": [-40.4, -40.9, -57.9], "LAK": [-41.3, -41.5, -59.5], "HSE06": [-42.9, -43.4, -60.0]}}, {"nucleus": "¹¹⁵In of atom 19", "neighbours": "O at 2.04, 2.07, 2.16, 2.19 and 2.28 Å; nearest metal In at 3.07 Å", "from_the_defect_Å": 2.52, "in_the_perfect_film": "O at 2.06, 2.06, 2.15, 2.21, 2.36 and 2.47 Å; nearest metal In at 3.11 Å", "moved_from_there_Å": 0.13, "spin_in_s,_p_and_d": {"r²SCAN": "0.007 0.007 0.006", "LAK": "0.005 0.006 0.006", "HSE06": "0.009 0.008 0.006"}, "isotropic_coupling_MHz": {"r²SCAN": 215, "LAK": 152, "HSE06": 231}, "principal_values_MHz": {"r²SCAN": [201, 204, 239], "LAK": [138, 141, 178], "HSE06": [216, 219, 259]}}, {"nucleus": "⁶⁹Ga of atom 61", "neighbours": "O at 1.82, 1.84, 1.85 and 1.88 Å; nearest metal In at 3.05 Å", "from_the_defect_Å": 4.75, "in_the_perfect_film": "O at 1.83, 1.83, 1.85 and 1.89 Å; nearest metal In at 3.09 Å", "moved_from_there_Å": 0.07, "spin_in_s,_p_and_d": {"r²SCAN": "0.006 0.005 0.000", "LAK": "0.006 0.005 0.001", "HSE06": "0.005 0.004 0.001"}, "isotropic_coupling_MHz": {"r²SCAN": 117, "LAK": 111, "HSE06": 105}, "principal_values_MHz": {"r²SCAN": [114, 114, 124], "LAK": [107, 108, 118], "HSE06": [101, 102, 111]}}, {"nucleus": "¹¹⁵In of atom 6", "neighbours": "O at 2.02, 2.08, 2.09, 2.11 and 2.20 Å; nearest metal In at 3.08 Å", "from_the_defect_Å": 5.28, "in_the_perfect_film": "O at 2.04, 2.07, 2.08, 2.15 and 2.18 Å; nearest metal In at 3.09 Å", "moved_from_there_Å": 0.04, "spin_in_s,_p_and_d": {"r²SCAN": "0.004 0.004 0.001", "LAK": "0.004 0.004 0.001", "HSE06": "0.005 0.004 0.001"}, "isotropic_coupling_MHz": {"r²SCAN": 131, "LAK": 116, "HSE06": 123}, "principal_values_MHz": {"r²SCAN": [126, 126, 140], "LAK": [111, 112, 126], "HSE06": [118, 118, 132]}}], "ESR_pattern's_standard_deviation_mT": {"whole": {"r²SCAN": 106.3, "LAK": 108.6, "HSE06": 108.1}, "without_the_nucleus_that_adds_most": {"r²SCAN": 28.6, "LAK": 21.9, "HSE06": 28.7}}, "run_times": ["r²SCAN single point with spin, and hyperfine couplings, in VASP (179 atoms): 1,280 s on 16 vCPUs (AMD EPYC).", "LAK single point with spin, and hyperfine couplings, in VASP (179 atoms): 4,920 s on 16 vCPUs (AMD EPYC).", "HSE06 single point with spin, and hyperfine couplings, in VASP (179 atoms): 4,289 s on 32 vCPUs (AMD EPYC)."]}